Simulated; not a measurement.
{"formula": "La4AlSi", "space_group": "R3m", "property": "magnetic moments under pressure", "method": {"name": "r²SCAN, from cells of slightly less and more volume with the shape and atoms relaxed, at 0 K", "program": "dft", "known_error": "In our tests of r²SCAN on three strongly magnetic metals, the net moment's fall with pressure was within 12% of the measured one in two of them, but three times too small in YFe₂, and in 29 crystals whose d ln m/d ln V was 1 or more, another meta-GGA found no magnetic order in half, and typically differed by a factor of two in the rest."}, "caution": "Some of these results are doubtful; see the notes after them.", "structure": {"cell": {"a": 10.365, "c": 24.086}, "sites": [["La", "3a", 0, 0, 0], ["La", "9b", 0.1231, 0.8769, 0.6502], ["La", "9b", 0.1362, 0.8638, 0.4088], ["La", "9b", 0.1883, 0.8117, 0.8028], ["La", "9b", 0.1989, 0.8011, 0.9492], ["La", "9b", 0.2046, 0.7954, 0.1934], ["Al", "3a", 0, 0, 0.7724], ["Al", "9b", 0.2372, 0.7628, 0.5404], ["Si", "3a", 0, 0, 0.207], ["Si", "9b", 0.1454, 0.8546, 0.0685]], "relaxed_in": "r²SCAN", "starting_structure": "a calculated one from the Alexandria database"}, "values": {"log_moment_slope_with_log_volume": 16.5, "hydrostatic_bulk_modulus_GPa": 40.6}, "ground_state": {"method": "r²SCAN", "program": "dft", "energy_above_hull_meV_per_atom": 83, "magnetic_order": "antiferromagnetic"}, "notes_on_the_results": {"notes": ["With 2% less and more volume (steps of 0.02 in ln V), and the shape and atoms relaxed, in the same magnetic order, the pressure changes by +0.85 and −0.77 GPa, which is a bulk modulus of 40.6 GPa. Each 1% of volume changes a by 0.30% and c by 0.40%.", "The integral of the spin density's size, which is 0.14 μB per atom, changes by −27.39% when squeezed and by +38.71% when stretched, so d ln m/d ln V is 16.53.", "Its elastic constants didn't settle whether the structure is mechanically stable, and these results are for it with its symmetry kept.", "The remaining notes are on the crystal's structure and ground state.", "The crystal's relaxation began in space group F-43m with 24 atoms in the primitive cell, and didn't keep that symmetry.", "DFT often gives a metal weak moments that the real one lacks, so this one's may not be real."]}, "run_times": {"this_property": ["r²SCAN relaxation in a fixed cell, 7 runs (48 atoms, 64 k-points, spin-polarised): from 10 min (4 steps) to 24 min (6 steps) on 16 vCPUs (Intel Xeon), summing to 1.8 h."]}}